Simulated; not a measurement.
{"formula": "Sr3Zn4Si2", "space_group": "C2/m", "property": "relaxed structure and formation energy", "method": {"name": "r²SCAN", "program": "dft", "known_error": "On alloys and other crystals with few anions or none in our tests, it missed measured formation enthalpies by 0.05 eV per atom and volumes by 1.5% on average. Its competing phases and elements may have used any of our builds. Put on one zero, their energies agreed within 0.13 meV per atom in nine of ten, but about one magnetic run in fifty ended in another state."}, "notes": ["A learned potential took the relaxation's first steps, and DFT finished it. No distortion of lower symmetry was looked for, except any that an order of spins or orbitals brings, so the crystal may be unstable against one.", "The hull is built from a list of measured and predicted phases of these elements, in the same method. Most of those were relaxed by a learned potential and then loosely by DFT, which in a few left the potential's cell as it was.", "The states at the Fermi level are averaged over about 0.1 eV.", "A label such as Sr1 counts that element's sites, in the structure's order.", "The formation energy is relative to fcc Sr (ferromagnetic in r²SCAN, unlike the real metal; the moments lower that metal by about 8 meV per Sr atom), hcp Zn and diamond Si.", "Our list of phases has no other structure of this formula, so none was compared."], "structure": {"cell": {"a": 11.737, "b": 4.307, "c": 8.773, "beta": 100.52}, "sites": [["Sr", "2a", 0, 0, 0], ["Sr", "4i", 0.3334, 0, 0.3387], ["Zn", "4i", 0.0535, 0, 0.3825], ["Zn", "4i", 0.2779, 0, 0.9353], ["Si", "4i", 0.3896, 0, 0.7238]], "relaxed_in": "r²SCAN", "before_relaxation": {"source": "a calculated one from the Alexandria database", "space_group": "C2/m", "cell": {"a": 11.739, "b": 4.359, "c": 8.832, "beta": 101.49}, "sites": [["Sr", "2a", 0, 0, 0], ["Sr", "4i", 0.3322, 0, 0.3394], ["Zn", "4i", 0.0524, 0, 0.3821], ["Zn", "4i", 0.2786, 0, 0.9357], ["Si", "4i", 0.3907, 0, 0.7245]]}}, "values": {"formation_energy_eV_per_atom": -0.403, "energy_above_hull_meV_per_atom": 25, "cohesive_energy_eV_per_atom": 2.69, "band_gap_eV": 0.0, "states_at_fermi_level_per_eV_per_atom": 0.48, "unenhanced_sommerfeld_coefficient_mJ_per_K2_per_mol_of_atoms": 1.13, "density_g_per_cm3": 4.42, "volume_Å3_per_atom": 24.23, "magnetic_order": "none", "dimensions_of_bonding": 3, "is_polar": false, "nearest_neighbours_Å": {"Zn–Si": 2.46, "Sr–Zn": 3.3}, "neighbours": {"Sr1": "8 Zn (2 at 3.30, 4 at 3.35 and 2 at 3.41 Å) and 4 Si at 3.32 Å", "Sr2": "8 Zn at 3.31 to 3.48 Å and 4 Si (1 at 3.32, 2 at 3.36 and 1 at 3.39 Å)", "Zn1": "2 Si at 2.49 Å, 1 Zn at 2.60 Å and 6 Sr at 3.30 to 3.38 Å", "Zn2": "1 Si at 2.46 Å, 2 Zn at 2.57 Å and 6 Sr at 3.31 to 3.48 Å", "Si": "3 Zn (1 at 2.46 and 2 at 2.49 Å) and 6 Sr (3 at 3.32, 2 at 3.36 and 1 at 3.39 Å)"}, "lowest_mixture_of_other_formulas": [{"formula": "SrZnSi", "space_group": "P6_3/mmc", "share_of_atoms": 0.667, "formation_energy_eV_per_atom": -0.519, "structure_is_from": "the Materials Project"}, {"formula": "SrZn2", "space_group": "Imma", "share_of_atoms": 0.333, "formation_energy_eV_per_atom": -0.246, "structure_is_from": "the Materials Project"}], "energy_above_that_mixture_meV_per_atom": 25}, "notes_on_the_results": {"notes": ["The relaxed crystal is itself among the listed phases, one from Alexandria.", "No lower state came from starting with parallel spins."]}, "run_times": {"relaxation_and_ground_state": ["The learned potential PET-MAD, first guess at the structure, which DFT may not use (9 atoms): 15 s on 4 vCPUs (Intel Xeon).", "r²SCAN single point, 2 runs (9 atoms): 14 s (162 k-points, light settings) and 28 s (48 k-points, spin-polarised) on 4 vCPUs (AMD EPYC).", "r²SCAN single point, 3 runs (9 atoms): from 8 s to 10 s (both of those: 162 k-points, spin-polarised, light settings) on 16 vCPUs (AMD EPYC), summing to 27 s.", "r²SCAN relaxation (9 atoms, 200 k-points, 5 steps): 13 s on 16 vCPUs (AMD EPYC).", "r²SCAN single point with band energies (9 atoms, 200 k-points, bands at 315 k-points): 13 s on 16 vCPUs (AMD EPYC).", "Together these used 18 vCPU-minutes."]}}